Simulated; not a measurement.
{"formula": "SrGe2Br6", "space_group": "P2_1/c", "property": "Bader charges", "method": {"name": "r²SCAN+rVV10, with Bader's analysis of the density", "program": "our DFT code", "known_error": "In our tests on over 100 crystals, our DFT code's and VASP's mean charges of an element differed by 0.01 e in the median, and by about 0.3 e at most, in perchlorates, where our DFT code's match a calculation with all the electrons."}, "notes": ["A Bader charge is not an oxidation state: in a salt it's usually smaller, and in an alloy it also counts how the atoms share the space.", "Our own script averages the atoms' charges, and gives any maximum of the density on a bond between two like atoms of a non-metal or metalloid to those atoms.", "The remaining notes are on the crystal's structure and ground state.", "The gap of a halide in r²SCAN+rVV10 is typically 25 to 35% too narrow, by our tests."], "structure": {"cell": {"a": 7.485, "b": 6.477, "c": 14.272, "beta": 119.96}, "sites": [["Sr", "2a", 0, 0, 0], ["Ge", "4e", 0.3312, 0.0393, 0.8304], ["Br", "4e", 0.0617, 0.268, 0.8422], ["Br", "4e", 0.3345, 0.2366, 0.6741], ["Br", "4e", 0.365, 0.7456, 0.5211]], "relaxed_in": "r²SCAN+rVV10", "starting_structure": "a calculated one from the Alexandria database"}, "values": {"mean_charges_e": {"Sr": 1.59, "Ge": 1.01, "Br": -0.6}, "mean_basin_volumes_Å3": {"Sr": 19.7, "Ge": 19.7, "Br": 39.5}}, "ground_state": {"method": "r²SCAN+rVV10", "program": "our DFT code", "energy_above_hull_meV_per_atom": 39, "magnetic_order": "none"}, "run_times": {"this_property": ["Our DFT code, r²SCAN+rVV10 single point with Bader charges (18 atoms, 80 k-points): 32 s on 16 vCPUs (Intel Xeon)."]}}